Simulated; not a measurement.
{"formula": "Pt3Al", "space_group": "P4/mbm", "property": "relaxed structure and formation energy", "method": {"name": "r²SCAN", "program": "our DFT code", "known_error": "On alloys and other crystals with few anions or none in our tests, it missed measured formation enthalpies by 0.05 eV per atom and volumes by 1.5% on average."}, "notes": ["A learned potential took the relaxation's first steps, and DFT finished it. No distortion of lower symmetry was looked for, except any that an order of spins or orbitals brings, so the crystal may be unstable against one.", "The values with spin–orbit coupling rest on a further run, with no atom moved. All the others leave it out. In our tests on six compounds, our DFT code and VASP differed by 0.01 eV per atom on average in the coupling's effect on the formation energy.", "The hull is built from a list of measured and predicted phases of these elements, in the same method. Most of those were relaxed by a learned potential and then loosely by DFT, which in a few left the potential's cell as it was.", "In our tests the cohesive energies of 22 transition metals missed by 0.4 eV per atom on average, and a compound carries its elements' errors in proportion.", "The states at the Fermi level are averaged over about 0.1 eV.", "A label such as Pt1 counts that element's sites, in the structure's order.", "The formation energy is relative to fcc Pt and fcc Al."], "values": {"formation_energy_eV_per_atom": -0.737, "energy_above_hull_meV_per_atom": 0, "cohesive_energy_eV_per_atom": 5.89, "band_gap_eV": 0.0, "states_at_fermi_level_per_eV_per_atom": 0.51, "unenhanced_sommerfeld_coefficient_mJ_per_K2_per_mol_of_atoms": 1.21, "density_g_per_cm3": 17.23, "volume_Å3_per_atom": 14.75, "magnetic_order": "none", "formation_energy_with_spin_orbit_eV_per_atom": -0.706, "band_gap_with_spin_orbit_eV": 0.0, "states_at_fermi_level_with_spin_orbit_per_eV_per_atom": 0.53, "dimensions_of_bonding": 3, "is_polar": false, "nearest_neighbours_Å": {"Pt–Al": 2.54}, "neighbours": {"Pt1": "4 Al at 2.74 Å and 8 Pt (4 at 2.78 and 4 at 2.79 Å) [cuboctahedron]", "Pt2": "4 Al (2 at 2.54 and 2 at 3.17 Å) and 9 Pt (4 at 2.78, 4 at 2.82 and 1 at 2.93 Å)", "Pt3": "4 Al (2 at 2.61 and 2 at 2.77 Å) and 8 Pt (4 at 2.74 and 4 at 2.79 Å) [cuboctahedron]", "Al": "12 Pt (10 at 2.54 to 2.77 and 2 at 3.17 Å) [distorted cuboctahedron]"}, "shortest_distances_of_other_pairs_Å": {"Al–Al": 3.73}, "lowest_mixture_of_other_formulas": [{"formula": "Pt11Al5", "space_group": "P2/m", "share_of_atoms": 0.571, "formation_energy_eV_per_atom": -0.857, "structure_is_by_analogy": true}, {"formula": "Pt5Al", "space_group": "Pnma", "share_of_atoms": 0.429, "formation_energy_eV_per_atom": -0.49, "structure_is_by_analogy": true}], "energy_above_that_mixture_meV_per_atom": -37}, "measured": ["Measured on Pt3Al (phase not stated): density 17.453 g/cm³ (X-ray).", "Measured: formation enthalpy -280 kJ/mol (quoted from the de Boer 1988 and Pretorius 1991 compilations).", "Measured: formation enthalpy -280 kJ/mol, or -0.7255 eV/atom (quoted from the de Boer 1988 and Pretorius 1991 compilations)."], "structure": {"cell": {"a": 5.473, "c": 7.879}, "sites": [["Pt", "4e", 0, 0, 0.246], ["Pt", "4g", 0.1896, 0.6896, 0], ["Pt", "4h", 0.2649, 0.7649, 0.5], ["Al", "4f", 0, 0.5, 0.2632]], "relaxed_in": "r²SCAN", "before_relaxation": {"source": "a calculated one from the Materials Project", "space_group": "P4/mbm", "cell": {"a": 5.482, "c": 7.857}, "sites": [["Pt", "4e", 0, 0, 0.246], ["Pt", "4g", 0.1901, 0.6901, 0], ["Pt", "4h", 0.2628, 0.7628, 0.5], ["Al", "4f", 0, 0.5, 0.2638]]}}, "notes_on_the_results": {"notes": ["Another structure of this formula, one from the Materials Project in space group I4/mcm, lies 6 meV per atom above the crystal.", "No lower state came from starting with parallel spins."]}, "run_times": {"relaxation_and_ground_state": ["Our DFT code, r²SCAN single point, 5 runs (16 atoms): from 14 s (150 k-points, light settings) to 73 s (150 k-points, spin-polarised, light settings) on 4 vCPUs (Intel Xeon), summing to 3.1 min.", "Our DFT code, r²SCAN relaxation (16 atoms, 150 k-points, 7 steps): 18 s on 16 vCPUs (AMD EPYC).", "Our DFT code, r²SCAN single point with band energies (16 atoms, 245 k-points, bands at 100 k-points): 8 s on 16 vCPUs (AMD EPYC).", "Our DFT code, r²SCAN single point with density of states (16 atoms, 72 k-points, 576-point k-mesh for the density of states): 11 s on 16 vCPUs (Intel Xeon).", "Our DFT code, r²SCAN+SOC single point with density of states (16 atoms, 72 k-points, 576-point k-mesh for the density of states): 1.7 min on 16 vCPUs (AMD EPYC).", "Together these used 49 vCPU-minutes."]}}